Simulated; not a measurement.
{"formula": "SrBPO5", "space_group": "P3_121", "property": "surface energy and band edges", "of": {"face": "(1 1 -2 1)", "terminations": ["half a plane of O, with SrO at 0.17 Å, O at 0.78 Å, O at 0.96 Å, Sr (out of SrO) at 1.15 Å and P at 1.26 Å beneath it as cut", "O (out of SrO), with half a plane of O at 1.16 Å and SrB2P at 1.46 Å beneath it as cut"]}, "method": {"name": "r²SCAN on a slab", "program": "dft"}, "notes": ["The cut isn't flat, but goes round some atoms.", "The cut breaks 16.5 Sr–O (2.48 to 2.84 Å) and 4.4 B–O (1.43 to 1.52 Å) bonds per nm², for the two new faces together.", "The slab's two sides differ, so its energy and stress are their means, and any pair of numbers is in the order of the terminations.", "The slab is bare and stoichiometric. A learned potential (PET-OMat) chose its cut.", "The remaining notes are on the crystal's structure and ground state.", "The gap in r²SCAN is typically 20 to 30% too narrow, by our tests."], "caution": "Some of these results are doubtful; see the notes after them.", "values": {"mean_surface_energy_J_per_m2": null, "ionisation_energy_eV": null, "electron_affinity_eV": null}, "structure": {"cell": {"a": 6.864, "c": 6.823}, "sites": [["Sr", "3a", 0.3936, 0, "1/3"], ["B", "3a", 0.9013, 0, "1/3"], ["P", "3b", 0.4047, 0, "5/6"], ["O", "3b", 0.9557, 0, "5/6"], ["O", "6c", 0.1381, 0.5869, 0.3119], ["O", "6c", 0.1498, 0.3373, 0.0387]], "relaxed_in": "r²SCAN", "starting_structure": "a measured one from the Crystallography Open Database", "slab": {"atoms": 144, "thickness_A": 18.4, "surface_cell": {"a": 9.68, "b": 9.68, "gamma": 75.8}}}, "ground_state": {"method": "r²SCAN", "program": "dft", "energy_above_hull_meV_per_atom": 0, "magnetic_order": "none"}, "notes_on_the_results": {"notes": ["As cut, the slab has an electric field inside, from a polar cut or from charge that passes between its sides, and it wasn't relaxed. Another termination of this face needn't have one. Such a field tilts a slab's levels, and makes its energy depend on its thickness. So its figures are unreliable, and none is given as a value."], "on_the_method": {"known_error": "None applies, since it gives no value."}}, "run_times": {"this_property": ["The learned potential PET-OMat, first guess at the structure, which DFT may not use (24 atoms): 10 s on 4 vCPUs (AMD EPYC).", "The learned potential PET-OMat, screening and relaxations of candidate slabs, 4 runs (at most 128 atoms): from 2.1 min (1 face) to 8.9 min (12 faces) on 16 vCPUs, summing to 18 min.", "r²SCAN relaxation in a fixed cell, 4 runs (cell with vacuum): from 35 s (48 atoms, 9 k-points, 8 steps) to 3.4 min (192 atoms, 3 k-points, 9 steps) on 16 vCPUs (AMD EPYC), summing to 5.9 min.", "r²SCAN single point, 15 runs: from 15 s (48 atoms, 9 k-points, cell with vacuum) to 10 min (192 atoms, 24 k-points, cell with vacuum) on 16 vCPUs (AMD EPYC), summing to 41 min.", "r²SCAN single point, 5 runs: from 21 s (24 atoms, 42 k-points) to 35 s (48 atoms, 4 k-points, cell with vacuum) on 4 vCPUs (AMD EPYC), summing to 2.4 min.", "r²SCAN single point with band energies, 2 runs (cell with vacuum): 69 s (72 atoms, 9 k-points, bands at 16 k-points) and 7.1 min (192 atoms, 6 k-points, bands at 11 k-points) on 16 vCPUs (AMD EPYC).", "r²SCAN single point with band energies, 2 runs (24 atoms, bands at 1 k-point): 10 s (18 k-points) and 11 s (3×3×3 k-mesh) on 4 vCPUs (AMD EPYC).", "HSE06 single point with band energies (24 atoms, 18 k-points, bands at 1 k-point): 22 s on 16 vCPUs (AMD EPYC).", "HSE06 single point, 2 runs (cell with vacuum): 8.3 min (48 atoms, 4 k-points) and 53 min (120 atoms, 2 k-points) on 16 vCPUs (AMD EPYC).", "Together these used 36 vCPU-hours.", "These runs were for 5 cuts of its faces together."]}}